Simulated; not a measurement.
{"material": "amorphous SiO₂/largely crystalline HfO₂ with an oxide layer of 50% Ce and 50% Dy", "family": "dipole layers between amorphous silica and largely crystalline hafnia", "design": {"dopant": "Ce", "codopant": "Dy", "share": 50}, "added_cations_1e14_per_cm2": {"Ce": 3.63, "Dy": 3.63}, "method": "Learned potentials made this structure. NEP89 quenched the two films, and PET-MAD relaxed them, and then, with every mass set to 25 u, melted the middle of the stack at 5000 K, held it at 3200 K for 4.5 ps, cooled it to 1400 K in 9 ps and then to 100 K, and relaxed it. r²SCAN in our DFT code at 500 eV (PAW, Γ point, dipole correction) then relaxed it for up to 12 steps, towards 0.12 eV/Å. Atoms tagged 0 stayed where the potentials put them, and those tagged 2 moved as one body. The undoped stacks' and crystalline oxides' values were calculated beforehand in our DFT code, with the same PAW files. A threshold shift is the vacuum step of a blank, which is the same stack with a layer of HfO₂, less this stack's. The learned potential is poor for open 4f shells, so it melted Y in place of Dy, and only the DFT relaxation tells the two apart. There Dy is trivalent, with its 4f electrons held in the core, so their levels are left out of the gap.", "check_against_measurements": "This method missed its check: for six elements, differences between mean shifts were 0.32 V off, where 0.25 was allowed and predicting no change gives 0.44. That supports a large change's direction, and not its size. The other quantities are unchecked. No measured shift was compared for Ce. Measured with Dy alone, in other stacks: about −0.25 V from a 1 nm cap, of which an unknown share reached the interface (Van Elshocht et al., Journal of Vacuum Science and Technology B 27, 209, 2009).", "limits": "There is no silicon channel, gate metal or fixed charge, and the layer was put at the interface by hand. The potentials have no explicit long-range electrostatics. PET-MAD's energies favour large dipoles more than r²SCAN's do, so it probably exaggerates differences between layers. The slab's free faces can set its gap. The melt's height is fixed by an assumed volume for each oxide, which the added thickness mostly repeats.", "note": "This is one small glass. Its step scatters from glass to glass by 0.6 to 1.2 V, depending on the layer, so only the mean of many is a prediction. A state's shares are as our DFT code divides it among the atoms, and another division would give other shares.", "caution": "Some of these results are doubtful; see the notes after them.", "zero_of_the_shifts": "The blank only adds HfO₂ to HfO₂, which should shift nothing, yet its vacuum step lies 0.26 ± 0.05 V from that of the stack with no layer, for an unknown cause. So the zero of these shifts is unsure by about that much, and those from the blank were mostly more negative than the measured ones.", "threshold_shift_of_all_cells_V": {"mean": -0.493, "standard_error": 0.064, "cells": 121, "mean_from_the_stack_with_no_layer": -0.224}, "r2SCAN": {"vacuum_step_hafnia_less_silica_eV": -0.694, "slab_gap_eV": 1.656, "highest_filled_state_shares": {"Si": 0.0, "O": 0.93, "Hf": 0.04, "Ce": 0.03, "Dy": 0.01}, "lowest_empty_state_shares": {"Si": 0.0, "O": 0.04, "Hf": 0.0, "Ce": 0.96, "Dy": 0.0}, "threshold_shift_V": -0.846, "largest_force_left_eV_per_angstrom": 0.365, "dopants": {"Ce": {"effective_coordination_number": 4.6, "oxygen_bond_angstrom": 2.203, "share_of_its_oxygens_on_Si": 0.24, "share_of_its_oxygens_on_Hf": 0.59}, "Dy": {"effective_coordination_number": 4.6, "oxygen_bond_angstrom": 2.237, "share_of_its_oxygens_on_Si": 0.44, "share_of_its_oxygens_on_Hf": 0.61}}, "Si_O_Si_bridges": 44, "oxygens_on_one_Si": 9, "O_O_bonds": 0}, "structure_from_the_learned_potentials": {"cell_angstrom": [10.5, 10.5, 30.0], "elements": "Si O Si O O O O Si Si Si O Si Si O O O O O Si O O O Si Si O O Si O O Si Si O Si O O O O O Si O O Si O O O O O Si Si O O O O Si Si O O O O O O Si Si O O O O Si O Si O O O Hf Hf O Hf Hf O Hf Hf O O O O O O O O O Hf Hf Hf O O O O O O O Hf Hf Hf Hf O O O O Hf O O O Hf O O Hf O O O O O Hf O O O O O Hf O O O O Hf O Hf Hf Hf Hf O O O O O Hf O O O Ce Dy O O O O Dy Dy Ce O Dy O Ce O O Ce O O O", "tags": "1111100100001101100111010101011000010011100001010010110000011100101110112221112112112111112221111212111212121111121222121121221211121111121112211111111111111111111111", "positions_angstrom": [[6.539, 6.681, 10.029], [9.279, 4.682, 10.44], [2.076, 4.923, 11.999], [4.895, 1.813, 10.144], [7.485, 0.574, 10.288], [4.228, 0.771, 6.25], [3.615, 0.023, 8.604], [0.19, 5.231, 9.904], [8.544, 1.323, 6.366], [1.654, 8.799, 6.87], [7.317, 7.693, 6.347], [6.32, 3.353, 6.402], [8.247, 4.734, 11.714], [7.18, 2.966, 10.305], [10.498, 6.438, 8.791], [6.942, 5.54, 11.12], [8.687, 0.3, 15.137], [3.289, 8.769, 6.701], [4.272, 9.977, 7.219], [6.944, 8.075, 10.831], [3.512, 1.399, 12.276], [0.748, 5.195, 16.426], [1.027, 1.058, 6.081], [5.838, 2.911, 9.427], [3.034, 5.487, 8.267], [6.234, 1.467, 12.427], [7.544, 6.204, 6.99], [1.144, 0.171, 14.902], [8.376, 9.32, 8.23], [4.899, 0.998, 11.534], [7.63, 1.874, 11.51], [3.107, 3.1, 7.376], [0.102, 6.146, 7.211], [7.594, 2.522, 5.817], [7.888, 10.376, 5.95], [0.908, 5.766, 11.249], [9.104, 5.886, 6.682], [1.35, 9.315, 8.412], [2.076, 1.747, 11.62], [9.956, 0.092, 9.992], [10.075, 9.087, 12.202], [2.081, 4.222, 7.911], [1.308, 1.248, 7.687], [0.946, 4.78, 6.904], [2.177, 1.953, 5.303], [1.732, 3.298, 11.971], [8.712, 1.345, 8.01], [5.907, 8.761, 11.999], [7.343, 9.203, 6.95], [6.665, 4.953, 6.409], [8.898, 1.024, 12.259], [1.139, 9.95, 5.823], [4.946, 9.9, 11.362], [4.026, 5.485, 9.59], [8.544, 0.18, 9.134], [5.803, 9.532, 7.342], [6.145, 2.661, 7.88], [0.892, 7.412, 6.562], [7.179, 6.339, 8.568], [8.135, 3.27, 12.421], [1.15, 4.032, 9.271], [10.062, 0.05, 11.613], [2.012, 0.276, 8.798], [4.918, 3.121, 5.565], [3.387, 5.189, 11.058], [10.025, 1.533, 5.721], [1.996, 1.187, 10.118], [1.952, 4.054, 16.614], [5.083, 4.31, 9.391], [3.613, 2.255, 6.076], [4.934, 6.816, 9.726], [6.919, 9.424, 13.097], [1.957, 9.548, 22.848], [8.963, 7.876, 23.978], [0.224, 5.44, 22.37], [0.194, 3.61, 21.09], [8.938, 2.499, 21.712], [8.692, 2.131, 17.444], [8.973, 4.45, 22.876], [5.496, 3.428, 15.99], [5.449, 7.75, 20.233], [7.214, 6.631, 24.106], [8.765, 5.674, 12.966], [7.21, 3.524, 21.314], [5.462, 1.484, 23.553], [2.24, 6.732, 18.433], [7.334, 0.986, 21.597], [5.528, 1.393, 19.936], [7.16, 5.098, 16.239], [9.044, 9.454, 18.991], [3.704, 0.149, 23.385], [7.206, 0.148, 23.397], [5.461, 7.885, 23.972], [3.697, 1.26, 17.908], [3.727, 3.55, 21.166], [3.471, 4.668, 16.443], [0.243, 8.83, 20.625], [3.716, 9.071, 24.688], [1.958, 9.705, 19.003], [8.964, 1.48, 23.568], [3.802, 5.099, 18.646], [6.588, 0.699, 14.727], [3.71, 0.292, 19.657], [3.724, 5.443, 22.369], [7.188, 8.785, 20.569], [1.963, 1.484, 23.551], [9.112, 6.581, 18.505], [1.952, 6.978, 22.172], [7.176, 5.662, 18.153], [3.684, 1.048, 21.604], [7.178, 2.321, 15.937], [3.713, 8.789, 20.638], [1.966, 2.517, 21.69], [5.474, 4.457, 22.865], [9.572, 3.094, 15.729], [0.203, 0.146, 23.396], [5.454, 6.977, 22.166], [3.714, 6.629, 24.109], [3.329, 9.193, 16.71], [0.209, 9.066, 24.697], [10.455, 1.037, 17.62], [7.166, 0.159, 19.629], [7.203, 9.069, 24.697], [4.906, 1.605, 15.226], [1.973, 4.454, 22.867], [0.214, 6.626, 24.115], [7.122, 6.177, 20.313], [7.229, 5.441, 22.368], [1.892, 1.537, 19.911], [7.15, 7.676, 17.396], [5.474, 4.256, 14.286], [5.463, 9.549, 22.836], [5.233, 8.411, 16.94], [8.597, 3.985, 18.303], [0.219, 0.253, 19.609], [9.011, 7.738, 20.188], [5.476, 2.511, 21.716], [1.96, 7.88, 23.977], [6.314, 9.553, 15.747], [5.128, 6.748, 18.414], [0.106, 1.03, 21.579], [8.967, 6.973, 22.17], [8.957, 9.544, 22.851], [1.967, 7.829, 20.196], [0.524, 8.651, 16.747], [2.029, 3.956, 18.299], [0.282, 6.263, 20.474], [8.712, 9.06, 16.687], [8.574, 7.931, 13.052], [3.738, 6.101, 20.438], [9.036, 7.464, 15.098], [7.512, 0.529, 17.711], [0.852, 0.882, 12.263], [9.021, 5.223, 15.207], [4.414, 5.992, 13.879], [10.357, 1.63, 14.462], [5.51, 4.193, 18.146], [0.04, 4.891, 18.846], [5.135, 7.536, 12.635], [2.22, 0.575, 16.723], [4.247, 7.139, 15.699], [1.742, 2.693, 15.798], [1.991, 7.43, 16.304], [5.363, 9.459, 18.84], [2.336, 5.472, 13.467], [8.895, 1.59, 19.688]]}, "structure_after_r2SCAN": {"cell_angstrom": [10.5, 10.5, 30.0], "elements": "Si O Si O O O O Si Si Si O Si Si O O O O O Si O O O Si Si O O Si O O Si Si O Si O O O O O Si O O Si O O O O O Si Si O O O O Si Si O O O O O O Si Si O O O O Si O Si O O O Hf Hf O Hf Hf O Hf Hf O O O O O O O O O Hf Hf Hf O O O O O O O Hf Hf Hf Hf O O O O Hf O O O Hf O O Hf O O O O O Hf O O O O O Hf O O O O Hf O Hf Hf Hf Hf O O O O O Hf O O O Ce Dy O O O O Dy Dy Ce O Dy O Ce O O Ce O O O", "tags": "1111100100001101100111010101011000010011100001010010110000011100101110112221112112112111112221111212111212121111121222121121221211121111121112211111111111111111111111", "positions_angstrom": [[6.461, 6.651, 9.978], [9.163, 4.567, 10.206], [1.974, 4.818, 11.976], [4.904, 1.743, 10.12], [7.488, 0.606, 10.255], [4.228, 0.771, 6.25], [3.615, 0.023, 8.604], [0.109, 5.172, 9.858], [8.544, 1.323, 6.366], [1.654, 8.799, 6.87], [7.317, 7.693, 6.347], [6.32, 3.353, 6.402], [8.062, 4.53, 11.438], [7.135, 3.005, 10.401], [10.498, 6.438, 8.791], [6.725, 5.426, 11.007], [8.689, -1.027, 14.898], [3.289, 8.769, 6.701], [4.272, 9.977, 7.219], [6.896, 8.024, 10.753], [3.479, 1.302, 12.239], [0.809, 4.155, 16.025], [1.027, 1.058, 6.081], [5.809, 2.879, 9.436], [3.034, 5.487, 8.267], [6.208, 1.351, 12.364], [7.544, 6.204, 6.99], [1.229, -1.021, 14.699], [8.376, 9.32, 8.23], [4.884, 0.914, 11.516], [7.598, 1.741, 11.575], [3.107, 3.1, 7.376], [0.102, 6.146, 7.211], [7.594, 2.522, 5.817], [7.888, 10.376, 5.95], [0.764, 5.628, 11.273], [9.104, 5.886, 6.682], [1.35, 9.315, 8.412], [2.034, 1.652, 11.633], [9.95, 0.052, 9.971], [9.995, 8.977, 12.182], [2.081, 4.222, 7.911], [1.308, 1.248, 7.687], [0.946, 4.78, 6.904], [2.177, 1.953, 5.303], [1.682, 3.201, 11.948], [8.712, 1.345, 8.01], [5.843, 8.641, 11.918], [7.343, 9.203, 6.95], [6.665, 4.953, 6.409], [8.863, 0.859, 12.286], [1.139, 9.95, 5.823], [4.903, 9.809, 11.296], [3.983, 5.454, 9.592], [8.544, 0.18, 9.134], [5.803, 9.532, 7.342], [6.145, 2.661, 7.88], [0.892, 7.412, 6.562], [7.179, 6.339, 8.568], [8.182, 3.165, 12.407], [1.149, 4.017, 9.261], [10.021, -0.07, 11.574], [2.012, 0.276, 8.798], [4.918, 3.121, 5.565], [3.315, 5.178, 11.074], [10.025, 1.533, 5.721], [1.952, 1.175, 10.11], [1.95, 2.97, 16.27], [4.976, 4.229, 9.407], [3.613, 2.255, 6.076], [4.866, 6.796, 9.664], [6.869, 9.266, 13.015], [1.888, 8.37, 22.544], [8.894, 6.698, 23.674], [0.154, 4.262, 22.066], [0.137, 2.451, 20.833], [8.878, 1.36, 21.421], [8.623, 1.169, 17.277], [8.903, 3.272, 22.571], [5.478, 2.682, 15.585], [5.41, 6.627, 19.974], [7.144, 5.454, 23.802], [8.587, 5.535, 12.643], [7.139, 2.37, 21.022], [5.392, 0.306, 23.248], [2.159, 5.588, 18.092], [7.29, -0.179, 21.284], [5.455, 0.291, 19.669], [7.184, 4.192, 15.898], [8.948, 8.439, 18.799], [3.635, -1.029, 23.081], [7.136, -1.03, 23.092], [5.391, 6.707, 23.667], [3.756, 0.044, 17.636], [3.661, 2.386, 20.892], [3.466, 3.578, 16.119], [0.203, 7.715, 20.327], [3.646, 7.893, 24.384], [1.908, 8.593, 18.727], [8.894, 0.302, 23.264], [3.739, 4.017, 18.32], [6.555, -0.255, 14.887], [3.669, -0.874, 19.417], [3.654, 4.265, 22.064], [7.125, 7.672, 20.304], [1.893, 0.306, 23.246], [9.109, 5.67, 18.184], [1.883, 5.8, 21.867], [7.151, 4.634, 17.858], [3.603, -0.104, 21.317], [7.184, 1.497, 15.771], [3.646, 7.627, 20.36], [1.893, 1.369, 21.403], [5.404, 3.279, 22.561], [9.552, 2.12, 15.489], [0.133, -1.032, 23.091], [5.384, 5.799, 21.862], [3.644, 5.452, 23.805], [3.241, 8.0, 16.472], [0.14, 7.888, 24.392], [10.346, -0.058, 17.249], [7.073, -0.942, 19.314], [7.133, 7.891, 24.392], [4.897, 0.806, 14.997], [1.903, 3.276, 22.562], [0.144, 5.448, 23.811], [7.073, 5.056, 19.999], [7.159, 4.263, 22.064], [1.834, 0.426, 19.575], [7.072, 6.635, 17.208], [5.465, 3.623, 13.908], [5.393, 8.371, 22.532], [5.162, 7.311, 16.718], [8.578, 3.037, 18.076], [0.174, -0.843, 19.326], [8.957, 6.66, 19.958], [5.409, 1.358, 21.445], [1.89, 6.702, 23.672], [6.136, 8.452, 15.506], [5.033, 5.682, 18.157], [0.038, -0.132, 21.272], [8.897, 5.795, 21.866], [8.888, 8.366, 22.546], [1.908, 6.67, 19.886], [0.526, 7.442, 16.576], [1.979, 2.852, 17.942], [0.218, 5.132, 20.172], [8.828, 7.845, 16.602], [8.565, 7.73, 13.159], [3.634, 4.931, 20.13], [9.013, 6.487, 14.952], [7.396, -0.465, 17.373], [0.841, 0.722, 12.248], [8.816, 4.251, 14.585], [4.584, 5.463, 13.358], [10.349, 0.469, 14.521], [5.505, 3.214, 17.764], [0.054, 3.98, 18.388], [5.098, 7.4, 12.549], [2.221, -0.545, 16.547], [4.307, 6.036, 15.396], [1.739, 1.578, 15.512], [2.01, 6.294, 15.843], [5.316, 8.374, 18.616], [2.325, 5.341, 13.442], [8.838, 0.545, 19.372]]}, "notes_on_the_results": {"known_limit": "Where our DFT code holds a lanthanide's 4f shell in the core, it uses pslibrary's PAW files with an added f projector. That projector was set by agreement with VASP, so a repeat in VASP isn't wholly independent. "}, "run_times": ["melt and quench of 2 cells with the learned potential PET-MAD, 64 runs (166 atoms): 2,069 to 6,482 s each on 4 vCPUs (AMD EPYC, Intel Xeon).", "r²SCAN relaxation in our DFT code, 128 runs (166 atoms): 449 to 12,205 s each on 16 vCPUs (AMD EPYC, Intel Xeon).", "HSE06 single point in our DFT code, 3 runs (166 atoms): 586 to 864 s each on 16 vCPUs (AMD EPYC, Intel Xeon)."]}